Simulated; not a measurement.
{"material": "amorphous SiO₂/largely crystalline HfO₂ with an oxide layer of 75% Ti and 25% Yb", "family": "dipole layers between amorphous silica and largely crystalline hafnia", "design": {"dopant": "Ti", "codopant": "Yb", "share": 25}, "added_cations_1e14_per_cm2": {"Ti": 5.44, "Yb": 1.81}, "method": "Learned potentials made this structure. NEP89 quenched the two films, and PET-MAD relaxed them, and then, with every mass set to 25 u, melted the middle of the stack at 5000 K, held it at 3200 K for 4.5 ps, cooled it to 1400 K in 9 ps and then to 100 K, and relaxed it. r²SCAN in VASP at 420 eV (PAW, Γ point, dipole correction) then relaxed it for up to 12 steps, towards 0.12 eV/Å. Atoms tagged 0 stayed where the potentials put them, and those tagged 2 moved as one body. A threshold shift is the vacuum step of a blank, which is the same stack with a layer of HfO₂, less this stack's. The learned potential is poor for open 4f shells, so it melted Lu in place of Yb, and only the DFT relaxation tells the two apart. There Yb is trivalent, with its 4f electrons held in the core, so their levels are left out of the gap. Our DFT code has no PAW file of Eu, Gd or Yb with 4f in the core, so VASP calculated these cells. The undoped ones are our DFT code's.", "check_against_measurements": "This method missed its check: for six elements, differences between mean shifts were 0.32 V off, where 0.25 was allowed and predicting no change gives 0.44. That supports a large change's direction, and not its size. The other quantities are unchecked. Measured with Ti alone, in other stacks: about +0.25 V for 1 nm of its oxide (Maeng et al., Applied Physics Letters 96, 082905, 2010). No measured shift was compared for Yb.", "limits": "There is no silicon channel, gate metal or fixed charge, and the layer was put at the interface by hand. The potentials have no explicit long-range electrostatics. PET-MAD's energies favour large dipoles more than r²SCAN's do, so it probably exaggerates differences between layers. The slab's free faces can set its gap. The melt's height is fixed by an assumed volume for each oxide, which the added thickness mostly repeats.", "note": "This is one small glass. Its step scatters from glass to glass by 0.6 to 1.2 V, depending on the layer, so only the mean of many is a prediction. A state's shares are of its weight inside VASP's PAW spheres, and another division would give other shares.", "zero_of_the_shifts": "The blank only adds HfO₂ to HfO₂, which should shift nothing, yet its vacuum step lies 0.26 ± 0.05 V from that of the stack with no layer, for an unknown cause. So the zero of these shifts is unsure by about that much, and those from the blank were mostly more negative than the measured ones. This layer's mean shift is negative from the blank and positive from the stack with no layer, so the calculation doesn't show which way it moves a threshold.", "threshold_shift_of_all_cells_V": {"mean": -0.087, "standard_error": 0.07, "cells": 126, "mean_from_the_stack_with_no_layer": 0.182}, "r2SCAN": {"vacuum_step_hafnia_less_silica_eV": -0.951, "slab_gap_eV": 2.892, "highest_filled_state_shares": {"O": 0.9, "Si": 0.0, "Hf": 0.09, "Ti": 0.01, "Yb": 0.0}, "lowest_empty_state_shares": {"O": 0.07, "Si": 0.0, "Hf": 0.02, "Ti": 0.9, "Yb": 0.01}, "threshold_shift_V": 0.035, "largest_force_left_eV_per_angstrom": 0.157, "dopants": {"Ti": {"effective_coordination_number": 4.36, "oxygen_bond_angstrom": 1.891, "share_of_its_oxygens_on_Si": 0.3, "share_of_its_oxygens_on_Hf": 0.61}, "Yb": {"effective_coordination_number": 6.35, "oxygen_bond_angstrom": 2.259, "share_of_its_oxygens_on_Si": 0.27, "share_of_its_oxygens_on_Hf": 0.55}}, "Si_O_Si_bridges": 43, "oxygens_on_one_Si": 10, "O_O_bonds": 0}, "structure_from_the_learned_potentials": {"cell_angstrom": [10.5, 10.5, 29.0], "elements": "O O O O O O O O O O Si O O Si O Si O Si Si Si O O Si O Si Si O O O O O O O O O Si Si Si Si O O O O Si Si Si Si O O O O O O Si O Si Si Si O Si Si O O O Si O O O O O O O O O Hf O O Hf O O O O Hf Hf O Hf Hf O O O O O O O Hf Hf Hf O O O Hf O O O O Hf O O O O O Hf Hf O O O O Hf O O O Hf Hf O O Hf Hf O O O Hf O Hf O O Hf Hf O Hf O Hf O O O Ti O O O Ti O O O Yb O Ti Ti O O O O Ti Ti O Yb O O O", "tags": "11111101011001100110110011000111111010000000110010101101010001010100000021221212222211112112111112211221111222121222221121212211222221111121221111111111111111111111111", "positions_angstrom": [[3.437, 4.208, 10.629], [4.087, 9.099, 12.34], [8.238, 9.578, 9.541], [10.211, 10.066, 11.079], [9.355, 5.211, 11.518], [0.232, 5.244, 13.644], [4.453, 9.65, 6.805], [9.448, 0.24, 13.473], [8.537, 1.467, 6.356], [8.287, 7.141, 10.357], [4.095, 5.219, 11.712], [7.376, 3.233, 5.043], [0.946, 4.693, 7.045], [2.66, 1.889, 12.76], [5.619, 0.344, 10.766], [6.876, 3.673, 8.967], [5.668, 2.308, 6.568], [5.908, 10.021, 14.977], [2.103, 3.298, 10.425], [7.638, 4.477, 6.084], [7.484, 4.684, 10.014], [6.993, 2.11, 9.425], [7.037, 1.801, 5.829], [3.736, 7.984, 8.864], [10.479, 1.461, 13.767], [9.763, 10.046, 9.509], [4.227, 7.091, 6.457], [0.634, 2.072, 6.637], [2.06, 8.692, 6.939], [7.876, 9.124, 11.997], [2.59, 3.343, 13.454], [4.81, 6.337, 10.817], [5.762, 3.903, 15.562], [0.999, 4.176, 11.18], [9.901, 8.103, 13.056], [10.15, 5.696, 7.069], [7.554, 8.542, 10.535], [1.544, 3.213, 7.375], [5.978, 0.838, 9.216], [6.539, 0.26, 5.452], [0.088, 8.867, 8.771], [5.784, 6.479, 8.434], [7.687, 3.846, 7.582], [4.573, 2.698, 7.694], [5.002, 10.477, 12.25], [5.025, 7.303, 9.589], [0.469, 8.68, 7.189], [9.09, 5.178, 5.944], [6.009, 8.428, 10.167], [5.279, 3.87, 8.609], [6.154, 10.334, 13.407], [10.352, 9.984, 6.413], [2.352, 1.902, 11.151], [9.4, 9.522, 12.42], [9.738, 0.863, 8.544], [10.415, 4.265, 12.342], [5.798, 6.813, 6.827], [8.767, 5.666, 10.043], [4.536, 1.378, 8.65], [9.944, 0.983, 6.943], [3.575, 8.362, 7.275], [5.201, 4.597, 12.747], [6.461, 5.6, 5.998], [1.467, 0.954, 13.345], [6.073, 9.755, 6.668], [4.108, 1.193, 12.861], [9.519, 5.755, 8.562], [6.605, 8.215, 6.516], [3.15, 3.108, 7.034], [6.627, 10.364, 8.084], [1.504, 2.949, 8.962], [10.481, 7.232, 6.672], [4.631, 1.4, 22.139], [2.723, 8.873, 16.84], [1.129, 8.121, 23.529], [1.126, 9.375, 21.946], [8.402, 6.446, 18.199], [6.377, 5.536, 22.428], [2.945, 0.81, 20.169], [1.131, 6.649, 22.141], [6.377, 4.162, 23.899], [8.125, 9.377, 21.946], [9.878, 5.538, 22.429], [4.63, 2.869, 23.53], [10.34, 4.225, 16.55], [3.036, 5.06, 18.533], [9.977, 10.23, 18.754], [9.807, 3.378, 19.85], [8.128, 6.652, 22.139], [6.525, 2.764, 20.317], [0.672, 6.579, 18.274], [1.132, 4.124, 21.949], [6.644, 5.999, 20.154], [2.572, 6.117, 20.183], [4.594, 2.461, 16.601], [1.013, 7.49, 20.033], [1.1, 2.405, 20.06], [2.88, 1.722, 23.956], [2.878, 4.163, 23.907], [1.278, 3.879, 18.499], [9.867, 4.873, 18.342], [9.874, 1.723, 23.956], [2.88, 6.973, 23.957], [2.885, 1.279, 16.849], [0.047, 1.767, 15.332], [6.404, 5.412, 18.253], [2.119, 7.633, 14.492], [6.378, 9.413, 23.904], [8.129, 1.405, 22.13], [4.628, 6.652, 22.137], [10.028, 0.881, 20.416], [9.876, 0.287, 22.429], [4.596, 2.283, 20.109], [6.377, 6.97, 23.956], [9.878, 6.973, 23.955], [4.634, 9.376, 21.944], [4.626, 4.124, 21.948], [2.878, 0.287, 22.429], [9.704, 9.03, 17.112], [8.084, 0.925, 18.543], [1.127, 1.4, 22.146], [4.322, 7.567, 16.709], [4.63, 8.121, 23.528], [2.981, 3.38, 20.027], [2.879, 9.414, 23.898], [8.128, 2.871, 23.525], [3.106, 10.321, 18.216], [6.144, 0.113, 20.317], [8.128, 4.129, 21.943], [6.383, 1.72, 23.953], [8.127, 8.121, 23.53], [9.877, 4.164, 23.9], [6.381, 0.284, 22.428], [4.838, 3.864, 18.267], [0.751, 1.331, 18.273], [1.151, 2.65, 16.702], [8.199, 7.371, 20.056], [4.742, 8.835, 14.987], [1.128, 2.873, 23.533], [1.452, 9.24, 18.995], [2.879, 5.535, 22.433], [9.873, 9.414, 23.901], [9.846, 6.097, 20.357], [4.873, 9.251, 18.032], [9.308, 6.559, 13.872], [7.884, 3.88, 18.333], [7.603, 5.914, 13.863], [7.183, 9.302, 15.773], [3.626, 7.801, 13.609], [7.472, 8.747, 18.598], [6.451, 6.822, 16.672], [5.532, 0.887, 15.754], [0.97, 7.763, 16.505], [2.89, 3.662, 16.214], [8.05, 8.034, 16.783], [5.941, 5.18, 14.328], [10.01, 2.794, 12.889], [4.6, 6.407, 18.358], [9.394, 7.057, 15.589], [3.097, 6.128, 12.643], [8.126, 2.509, 19.617], [6.375, 10.326, 18.656], [4.505, 6.343, 14.75], [2.431, 5.153, 14.604], [9.765, 8.638, 20.004], [4.961, 1.299, 18.347], [2.683, 6.206, 16.705]]}, "structure_after_r2SCAN": {"cell_angstrom": [10.5, 10.5, 29.0], "elements": "O O O O O O O O O O Si O O Si O Si O Si Si Si O O Si O Si Si O O O O O O O O O Si Si Si Si O O O O Si Si Si Si O O O O O O Si O Si Si Si O Si Si O O O Si O O O O O O O O O Hf O O Hf O O O O Hf Hf O Hf Hf O O O O O O O Hf Hf Hf O O O Hf O O O O Hf O O O O O Hf Hf O O O O Hf O O O Hf Hf O O Hf Hf O O O Hf O Hf O O Hf Hf O Hf O Hf O O O Ti O O O Ti O O O Yb O Ti Ti O O O O Ti Ti O Yb O O O", "tags": "11111101011001100110110011000111111010000000110010101101010001010100000021221212222211112112111112211221111222121222221121212211222221111121221111111111111111111111111", "positions_angstrom": [[3.522, 4.004, 10.76], [3.994, 9.106, 12.163], [8.229, 9.548, 9.528], [10.178, 10.138, 11.058], [9.358, 5.173, 11.465], [0.243, 5.277, 13.531], [4.453, 9.65, 6.805], [9.319, 0.268, 13.446], [8.537, 1.467, 6.356], [8.302, 7.134, 10.366], [4.12, 5.154, 11.75], [7.376, 3.233, 5.043], [0.946, 4.693, 7.045], [2.513, 1.818, 12.818], [5.577, 0.328, 10.71], [6.876, 3.673, 8.967], [5.668, 2.308, 6.568], [5.872, 10.074, 14.786], [2.101, 3.258, 10.445], [7.638, 4.477, 6.084], [7.458, 4.701, 10.004], [6.994, 2.11, 9.425], [7.037, 1.801, 5.829], [3.736, 7.984, 8.864], [10.372, 1.462, 13.756], [9.748, 10.046, 9.496], [4.227, 7.091, 6.457], [0.634, 2.072, 6.637], [2.06, 8.692, 6.939], [7.863, 9.104, 11.992], [2.422, 3.222, 13.634], [4.739, 6.26, 10.77], [5.899, 4.154, 15.712], [1.063, 4.251, 11.149], [9.982, 8.161, 12.934], [10.15, 5.696, 7.069], [7.544, 8.521, 10.534], [1.544, 3.213, 7.375], [5.978, 0.838, 9.216], [6.539, 0.26, 5.452], [0.088, 8.867, 8.771], [5.784, 6.479, 8.434], [7.687, 3.846, 7.582], [4.573, 2.698, 7.694], [4.896, 10.484, 12.146], [5.005, 7.276, 9.596], [0.469, 8.68, 7.189], [9.09, 5.178, 5.944], [5.995, 8.376, 10.214], [5.279, 3.87, 8.609], [6.103, 10.386, 13.225], [10.352, 9.984, 6.413], [2.131, 1.87, 11.223], [9.376, 9.563, 12.378], [9.738, 0.863, 8.544], [10.439, 4.258, 12.276], [5.798, 6.813, 6.827], [8.753, 5.662, 10.023], [4.536, 1.378, 8.65], [9.944, 0.983, 6.943], [3.575, 8.362, 7.275], [5.213, 4.701, 12.871], [6.461, 5.6, 5.998], [1.349, 0.847, 13.405], [6.073, 9.755, 6.668], [3.986, 1.169, 12.799], [9.519, 5.755, 8.562], [6.605, 8.215, 6.516], [3.15, 3.108, 7.034], [6.627, 10.364, 8.084], [1.504, 2.949, 8.962], [10.481, 7.232, 6.672], [4.59, 1.424, 21.757], [2.671, 9.055, 16.482], [1.088, 8.145, 23.146], [1.086, 9.399, 21.563], [8.331, 6.432, 17.818], [6.337, 5.56, 22.046], [2.908, 0.853, 19.845], [1.09, 6.673, 21.759], [6.336, 4.186, 23.516], [8.084, 9.401, 21.564], [9.838, 5.562, 22.046], [4.59, 2.893, 23.148], [10.57, 4.39, 16.166], [3.089, 5.045, 18.192], [10.004, 10.263, 18.446], [9.809, 3.418, 19.472], [8.087, 6.676, 21.756], [6.543, 2.713, 19.961], [0.489, 6.678, 17.933], [1.091, 4.148, 21.566], [6.628, 5.944, 19.746], [2.524, 6.179, 19.774], [4.66, 2.543, 16.405], [0.931, 7.502, 19.673], [1.091, 2.468, 19.754], [2.84, 1.746, 23.574], [2.837, 4.187, 23.525], [1.254, 3.918, 18.198], [9.876, 4.913, 17.951], [9.833, 1.747, 23.574], [2.84, 6.997, 23.574], [2.932, 1.405, 16.451], [-0.097, 1.808, 15.311], [6.432, 5.34, 17.77], [2.006, 7.691, 14.275], [6.337, 9.437, 23.522], [8.088, 1.429, 21.748], [4.588, 6.676, 21.755], [9.959, 0.962, 20.046], [9.835, 0.311, 22.047], [4.589, 2.352, 19.797], [6.336, 6.994, 23.573], [9.838, 6.997, 23.572], [4.594, 9.4, 21.561], [4.585, 4.148, 21.565], [2.837, 0.311, 22.046], [9.611, 9.124, 16.817], [8.073, 0.882, 18.197], [1.087, 1.424, 21.763], [4.208, 7.691, 16.46], [4.589, 8.145, 23.146], [2.942, 3.417, 19.707], [2.838, 9.438, 23.515], [8.088, 2.895, 23.142], [3.029, 10.447, 17.871], [6.137, 0.104, 19.963], [8.088, 4.153, 21.56], [6.342, 1.744, 23.571], [8.087, 8.145, 23.147], [9.836, 4.188, 23.518], [6.34, 0.308, 22.046], [4.885, 3.827, 18.137], [0.88, 1.333, 17.971], [1.248, 2.708, 16.444], [8.124, 7.327, 19.684], [4.693, 8.907, 14.782], [1.088, 2.897, 23.151], [1.394, 9.245, 18.618], [2.839, 5.559, 22.051], [9.833, 9.438, 23.519], [9.796, 6.094, 19.996], [4.759, 9.292, 17.763], [9.326, 6.593, 13.66], [7.936, 3.852, 17.926], [7.595, 6.041, 13.65], [7.138, 9.345, 15.54], [3.526, 7.795, 13.411], [7.329, 8.673, 18.25], [6.471, 6.743, 16.136], [5.58, 0.966, 15.561], [0.908, 7.932, 16.259], [3.026, 3.877, 16.216], [8.037, 8.052, 16.49], [5.996, 5.463, 14.433], [10.022, 2.787, 12.812], [4.657, 6.34, 17.914], [9.394, 7.086, 15.378], [3.015, 6.047, 12.573], [8.155, 2.486, 19.251], [6.339, 10.328, 18.294], [4.363, 6.45, 14.648], [2.319, 5.224, 14.571], [9.679, 8.655, 19.625], [4.885, 1.31, 18.058], [2.559, 6.399, 16.536]]}, "run_times": ["melt and quench of 2 cells with the learned potential PET-MAD, 64 runs (167 atoms): 2,597 to 5,814 s each on 4 vCPUs (AMD EPYC, Intel Xeon).", "r²SCAN relaxation in VASP, 128 runs (167 atoms): 1,083 to 16,173 s each on 16 vCPUs (AMD EPYC, Intel Xeon).", "HSE06 single point in VASP, 4 runs (167 atoms): 1,856 to 2,210 s each on 16 vCPUs (AMD EPYC, Intel Xeon)."]}